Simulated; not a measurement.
{"formula": "AcIClF", "space_group": "R3m", "property": "effective masses", "method": {"name": "r²SCAN+rVV10 without spin–orbit coupling or phonons, as the bare bands' conductivity masses, averaged over each edge's carriers at 300 K", "program": "The DFT code and BoltzTraP2 26.3.1", "known_error": "In our tests against HSE06 with spin–orbit coupling, r²SCAN's mean masses were 8% off for the electrons of 12 semiconductors and 13% off for the holes of nine, which were mostly too light."}, "notes": ["A carrier's mass is the harmonic mean over directions.", "The distance to the next band is the least at one k-point, among the states within 0.1 eV of the edge.", "Spin–orbit coupling on its heavy atoms can change the masses markedly.", "Spin–orbit coupling splits a degenerate valence top, and can make the holes' density-of-states mass lighter.", "Coordinates of k are in the reciprocal axes of the conventional cell.", "The remaining notes are on the crystal's structure and ground state.", "The gap of a halide in r²SCAN+rVV10 is typically 25 to 35% too narrow, by our tests.", "With spin–orbit coupling a gap in r²SCAN+rVV10 is usually too narrow, so it needn't be nearer the real one than the gap without."], "values": {"electron_mass_mₑ": 0.75, "electron_masses_by_direction_mₑ": {"in the ab plane": 0.62, "along c": 1.2}, "electron_density_of_states_mass_mₑ": 0.75, "effective_density_of_conduction_states_at_300_K_per_cm3": 1.6e+19, "conduction_bottom_at": "zone-boundary point k = (0, 0, 1.5)", "distance_to_the_next_conduction_band_eV": 1.34, "hole_mass_mₑ": 1.8, "hole_masses_by_direction_mₑ": {"in the ab plane": 1.2, "along c": 43}, "hole_density_of_states_mass_mₑ": 4.5, "effective_density_of_valence_states_at_300_K_per_cm3": 2.4e+20, "valence_top_at": "Γ", "distance_to_the_next_valence_band_eV": 0.0}, "structure": {"cell": {"a": 4.384, "c": 21.132}, "sites": [["Ac", "3a", 0, 0, 0], ["I", "3a", 0, 0, 0.2238], ["Cl", "3a", 0, 0, 0.4138], ["F", "3a", 0, 0, 0.6668]], "relaxed_in": "r²SCAN+rVV10", "starting_structure": "a calculated one from the Alexandria database"}, "ground_state": {"method": "r²SCAN+rVV10", "program": "dft", "energy_above_hull_meV_per_atom": 21, "magnetic_order": "none"}, "notes_on_the_results": {"notes": ["Two bands meet at the valence top, to within 5 meV."]}, "run_times": {"this_property": ["r²SCAN+rVV10 single point with band energies, 5 runs (4 atoms, 108 k-points): from 13 s (bands at 58 k-points) to 26 s (bands at 320 k-points) on 4 vCPUs (AMD EPYC), summing to 1.7 min.", "BoltzTraP2, band interpolation and Boltzmann transport (4 atoms, 4 bands, 306 irreducible k-points): 4 s on 4 vCPUs (Intel Xeon).", "Together these used 6.9 vCPU-minutes."]}}